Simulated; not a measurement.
{"formula": "HfPt5Zn4", "space_group": "P4/mmm", "property": "Bader charges", "method": {"name": "r²SCAN, with Bader's analysis of the density", "program": "our DFT code", "known_error": "In our tests on over 100 crystals, our DFT code's and VASP's mean charges of an element differed by 0.01 e in the median, and by about 0.3 e at most, in perchlorates, where our DFT code's match a calculation with all the electrons."}, "notes": ["Sites are numbered by element in the order of the structure's list, and are given only where an element's atoms differ by 0.05 e or more.", "A Bader charge is not an oxidation state: in a salt it's usually smaller, and in an alloy it also counts how the atoms share the space.", "Our own script averages the atoms' charges, and gives any maximum of the density on a bond between two like atoms of a non-metal or metalloid to those atoms.", "Electrons between the atoms, as in an electride, count as an atom's unless the density has a maximum there.", "The values leave out spin–orbit coupling."], "structure": {"cell": {"a": 3.085, "c": 15.67}, "sites": [["Hf", "1a", 0, 0, 0], ["Pt", "1d", 0.5, 0.5, 0.5], ["Pt", "2h", 0.5, 0.5, 0.1164], ["Pt", "2h", 0.5, 0.5, 0.3108], ["Zn", "2g", 0, 0, 0.2156], ["Zn", "2g", 0, 0, 0.4053]], "relaxed_in": "r²SCAN", "starting_structure": "a calculated one from the Alexandria database"}, "values": {"mean_charges_e": {"Hf": 1.81, "Pt": -0.89, "Zn": 0.66}, "charges_of_unlike_sites_e": {"Pt1": -0.69, "Pt2": -1.19, "Pt3": -0.7}, "mean_basin_volumes_Å3": {"Hf": 12.4, "Pt": 19.3, "Zn": 10.1}}, "ground_state": {"method": "r²SCAN", "program": "our DFT code", "energy_above_hull_meV_per_atom": 77, "magnetic_order": "none"}, "run_times": {"this_property": ["Our DFT code, r²SCAN single point with Bader charges (10 atoms, 576 k-points): 42 s on 4 vCPUs (Intel Xeon)."]}}